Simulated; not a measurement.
{"formula": "BaCuP2O7", "space_group": "P-1", "property": "orbital make-up of the electronic states", "method": {"name": "r²SCAN, with Löwdin's projections of the states", "program": "our DFT code", "known_error": "In our tests on 61 crystals, our DFT code and VASP agreed within 0.05 eV on a centre and 1 point on a share nine times in ten, but another choice of orbitals often changes a share by 10 to 60% of itself, and typically moves a centre by 0.1 eV, or by 0.3 for an early metal's d and 0.7 for a metal's p."}, "notes": ["Our DFT code projects the states on free atoms' orbitals, made orthogonal by Löwdin's method, and our own script averages over energy, so counts and shares are approximate.", "A shell's centre is the mean energy of the middle 80% of its filled states, over all its element's atoms, and its marks are the means around their 10% and 90% points. Its count includes its share of the bonds, so a formally empty shell has one too.", "What a shell has below the lowest energy that is counted, as in the 2s bands of N, O and F, is left out, so its count can be short.", "Energies are from the valence-band top, and states are counted down to −12 eV, or −17 for Ba 5p. A shell may have gaps between its marks, so its centre is a mean and needn't be a level. Weight in a distant band can pull a mark far out, and the centre too.", "The shares of the highest filled and the lowest empty state are means over any states that are degenerate with them. Those within 0.3 eV can differ, since a flatter band nearby can outweigh that state.", "The rest of the states lies in shells that aren't named, such as most elements' outer s, or in no orbital, as between the atoms. Most metals' empty p shells aren't projected on, so their neighbours' counts and shares take in part of that weight.", "The empty d shell of Ba is projected on for the shares, and not for the counts.", "The d shell of Ba is wide enough to take in part of the neighbours' states, so its weight in the filled states can be too high.", "These states are calculated without spin–orbit coupling, which would split Ba 5p.", "The remaining notes are on the crystal's structure and ground state.", "r²SCAN can choose the wrong magnetic order, or give one to a crystal that really has none."], "caution": "The crystal's structure or ground state is in some doubt; see the notes after the results.", "structure": {"cell": {"a": 5.225, "b": 7.425, "c": 7.598, "alpha": 103.08, "beta": 91.38, "gamma": 95.75}, "sites": [["Ba", "2i", 0.1946, 0.2764, 0.4268], ["Cu", "2i", 0.1803, 0.1441, 0.9018], ["P", "2i", 0.2885, 0.6885, 0.9019], ["P", "2i", 0.3106, 0.7662, 0.283], ["O", "2i", 0.0871, 0.888, 0.2949], ["O", "2i", 0.0908, 0.8325, 0.9163], ["O", "2i", 0.2184, 0.5234, 0.7499], ["O", "2i", 0.2739, 0.6205, 0.0897], ["O", "2i", 0.2983, 0.6564, 0.4275], ["O", "2i", 0.4282, 0.1189, 0.7111], ["O", "2i", 0.4368, 0.2189, 0.1012]], "relaxed_in": "r²SCAN", "starting_structure": "a measured one from the Crystallography Open Database"}, "values": {"filled_shells": {"Ba 5p": {"electrons_per_atom": 6.0, "centre_eV": -10.55, "lower_mark_eV": -10.8, "upper_mark_eV": -9.0}, "Cu 3d": {"electrons_per_atom": 9.2, "centre_eV": -1.68, "lower_mark_eV": -4.2, "upper_mark_eV": -0.3}, "P 3p": {"electrons_per_atom": 1.1, "centre_eV": -5.69, "lower_mark_eV": -9.0, "upper_mark_eV": -2.5}, "O 2p": {"electrons_per_atom": 5.1, "centre_eV": -3.35, "lower_mark_eV": -7.1, "upper_mark_eV": -1.0}}, "shares_within_0.3_eV_of_the_valence_band_top_percent": {"Cu 3d": 49, "O 2p": 46, "the rest": 4}, "shares_within_0.3_eV_of_the_conduction_band_bottom_percent": {"Cu 3d": 67, "O 2p": 26, "P 3p": 1, "the rest": 6}, "shares_of_the_highest_filled_state_percent": {"Cu 3d": 54, "O 2p": 42, "the rest": 3}, "shares_of_the_lowest_empty_state_percent": {"Cu 3d": 68, "O 2p": 24, "P 3p": 2, "Ba 5d": 1, "the rest": 6}}, "ground_state": {"method": "r²SCAN", "program": "our DFT code", "energy_above_hull_meV_per_atom": 0, "magnetic_order": "antiferromagnetic"}, "notes_on_the_results": {"notes": ["The highest energy at which Ba 5p holds most of the states is −10.36 eV, and the next band begins 0.30 eV above that.", "The remaining notes are on the crystal's structure and ground state.", "Without a U, the gap in r²SCAN of a compound with moments on an open d shell can be several times too narrow."]}, "run_times": {"this_property": ["Our DFT code, r²SCAN single point with density of states, 2 runs (44 atoms, 36 k-points, 392-point k-mesh for the density of states, spin-polarised): 3.9 to 4.0 min each on 16 vCPUs.", "Of these, the runs added for the analysis of the shells used 63 vCPU-minutes.", "Of these, the runs added for the analysis of the band edges used 63 vCPU-minutes."]}}